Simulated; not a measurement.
{"formula": "C12H12N2O5S", "space_group": "P-1", "property": "Bader charges", "method": {"name": "r²SCAN+rVV10, with Bader's analysis of the density", "program": "our DFT code", "known_error": "In our tests on over 100 crystals, our DFT code's and VASP's mean charges of an element differed by 0.01 e in the median, and by about 0.3 e at most, in perchlorates, where our DFT code's match a calculation with all the electrons."}, "notes": ["Sites are numbered by element in the order of the structure's list, and are given only where an element's atoms differ by 0.05 e or more.", "A Bader charge is not an oxidation state: in a salt it's usually smaller, and in an alloy it also counts how the atoms share the space.", "Our own script averages the atoms' charges, and gives any maximum of the density on a bond between two like atoms of a non-metal or metalloid to those atoms."], "caution": "The crystal's structure or ground state is in some doubt; see the notes after the results.", "structure": {"cell": {"a": 5.556, "b": 10.484, "c": 10.557, "alpha": 89.35, "beta": 85.98, "gamma": 75.49}, "sites": [["C", "2i", 0.0986, 0.3356, 0.1181], ["C", "2i", 0.1031, 0.4901, 0.2848], ["C", "2i", 0.1081, 0.6397, 0.4421], ["C", "2i", 0.1185, 0.1235, 0.4299], ["C", "2i", 0.1199, 0.8007, 0.6013], ["C", "2i", 0.1351, 0.2838, 0.5857], ["C", "2i", 0.1431, 0.4385, 0.7441], ["C", "2i", 0.1458, 0.5934, 0.9073], ["C", "2i", 0.2206, 0.3756, 0.2122], ["C", "2i", 0.2309, 0.685, 0.5394], ["C", "2i", 0.246, 0.1649, 0.521], ["C", "2i", 0.2664, 0.4819, 0.8403], ["H", "2i", 0.1863, 0.25, 0.06], ["H", "2i", 0.1987, 0.0314, 0.3798], ["H", "2i", 0.2118, 0.8369, 0.6756], ["H", "2i", 0.2368, 0.6298, 0.9814], ["H", "2i", 0.2903, 1.0145, 0.8432], ["H", "2i", 0.3373, 0.0353, 0.1466], ["H", "2i", 0.4065, 0.3219, 0.2337], ["H", "2i", 0.426, 0.2711, 0.7001], ["H", "2i", 0.3898, 0.8833, 0.9156], ["H", "2i", 0.4123, 0.6248, 0.5613], ["H", "2i", 0.4284, 0.109, 0.5457], ["H", "2i", 0.4499, 0.4245, 0.8613], ["O", "2i", 0.0501, 0.1585, 0.8501], ["O", "2i", 0.1651, 0.0125, 0.1386], ["O", "2i", 0.3006, 0.8269, 0.2799], ["O", "2i", 0.3753, 0.7942, 0.0531], ["O", "2i", 0.4254, 0.9331, 0.84], ["N", "2i", 0.2207, 0.5296, 0.3777], ["N", "2i", 0.2507, 0.3286, 0.6765], ["S", "2i", 0.1988, 0.8616, 0.1553]], "relaxed_in": "r²SCAN+rVV10", "starting_structure": "a measured one from the Crystallography Open Database"}, "values": {"mean_charges_e": {"C": 0.17, "H": 0.28, "O": -1.37, "N": -1.3, "S": 4.05}, "charges_of_unlike_sites_e": {"C1": -0.01, "C2": 0.57, "C3": 0.6, "C4": -0.02, "C5": -0.02, "C6": 0.51, "C7": 0.49, "C8": -0.02, "C9": -0.02, "C10": -0.03, "C11": 0.01, "C12": 0.01, "H1": 0.12, "H2": 0.12, "H3": 0.11, "H4": 0.12, "H5": 0.64, "H6": 0.66, "H7": 0.09, "H8": 0.56, "H9": 0.64, "H10": 0.12, "H11": 0.09, "H12": 0.1, "O1": -1.42, "O2": -1.35, "O3": -1.42, "O4": -1.42, "O5": -1.25, "N1": -1.25, "N2": -1.36}, "mean_basin_volumes_Å3": {"C": 10.3, "H": 4.6, "O": 17.3, "N": 13.9, "S": 3.7}}, "ground_state": {"method": "r²SCAN+rVV10", "program": "our DFT code", "energy_above_hull_meV_per_atom": 194, "magnetic_order": "none"}, "notes_on_the_results": {"notes": ["The remaining notes are on the crystal's structure and ground state.", "Its volume ends 5% smaller than in the measured structure from which it began. The calculation leaves out thermal and zero-point expansion.", "In our tests on crystals of molecules, so narrow a gap in r²SCAN+rVV10 was typically 25 to 40% narrower than HSE06's, which may itself be too narrow."]}, "run_times": {"this_property": ["Our DFT code, r²SCAN+rVV10 single point with Bader charges (64 atoms, 72 k-points): 31 s on 16 vCPUs (AMD EPYC)."]}}